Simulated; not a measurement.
{"formula": "Ti2Ni2GaSb", "space_group": "I-42d", "property": "phonon spectrum", "method": {"name": "harmonic phonons by finite displacements in r²SCAN", "program": "The DFT code for the forces and phonopy 4.13 for the interpolation, with our own scripts for the force constants and sums", "known_error": "In our tests of r²SCAN on insulators without moments, the highest optical frequency at Γ, without any longitudinal shift, was typically 1.3% from the measured one (91 crystals) and the entropy at 298 K 1.2% (62), with nine in ten within about 6 and 4%, but one soft polar mode was 30% too low."}, "notes": ["The force constants are from frozen waves at 4 distinct wavevectors, on a superlattice that is at least 11 Å across.", "The LO–TO splitting is from Born charges and ε∞ found by perturbation theory with r²SCAN.", "The optical frequencies at Γ are without the shift of the longitudinal modes.", "The sums over the modes are given whether or not the crystal survives to each temperature, and leave out anharmonicity and thermal expansion.", "An instability between the calculated wavevectors could be missed, as could a weak one to a uniform strain.", "The Debye temperature is that of a Debye spectrum with the same mean frequency, and can lie far from the usual one, which rests on the sound waves.", "The dispersion's lines are in the reciprocal axes of the conventional cell, and run from Γ up to the wave that doubles the primitive cell. A point with * is interpolated, which is least sure for the lowest branches, and can make a real mode imaginary. At ζ = 0 the longitudinal modes have their shift for that direction.", "Wavevectors q are in the reciprocal axes of the conventional cell.", "The values leave out spin–orbit coupling.", "The remaining notes are on the crystal's structure and ground state.", "In an intermetallic compound, boride, carbide or silicide of a transition metal, the gap in r²SCAN can be too wide as well as too narrow."], "structure": {"cell": {"a": 5.783, "c": 11.537}, "sites": [["Ti", "8c", 0, 0, 0.2422], ["Ni", "8d", 0.2453, 0.25, 0.125], ["Ga", "4a", 0, 0, 0], ["Sb", "4b", 0, 0, 0.5]], "relaxed_in": "r²SCAN", "starting_structure": "a calculated one from the Open Quantum Materials Database"}, "values": {"has_imaginary_modes": false, "highest_frequency_cm-1": 314, "optical_frequencies_at_gamma_cm-1": [122, 122, 124, 134, 134, 143, 143, 154, 164, 189, 189, 212, 212, 218, 221, 222, 222, 231, 236, 242, 245, 250, 250, 250, 259, 260, 260, 274, 280, 291, 291, 297, 297], "highest_longitudinal_frequency_at_gamma_cm-1": 314, "frequencies_at_zone_boundary_cm-1": {"q = (0, 0, 1)": [88, 88, 89, 89, 129, 129, 132, 132, 133, 133, 156, 156, 194, 194, 201, 201, 211, 211, 220, 220, 223, 223, 247, 247, 251, 251, 255, 255, 273, 273, 292, 292, 294, 294, 296, 296], "q = (1/2, 0, 1/2)": [95, 96, 104, 107, 127, 134, 136, 146, 148, 158, 159, 161, 188, 194, 199, 206, 210, 215, 222, 222, 225, 229, 235, 238, 246, 254, 254, 262, 268, 269, 273, 276, 283, 292, 300, 307], "q = (1/2, 1/2, 0)": [113, 113, 124, 124, 127, 127, 132, 132, 165, 165, 179, 179, 192, 192, 206, 206, 210, 210, 215, 215, 232, 232, 236, 236, 248, 248, 258, 258, 264, 264, 270, 270, 279, 279, 299, 299]}, "dispersion_cm-1": {"(ζ, 0, 0)": {"ζ = 0": [0, 0, 0, 122, 122, 124, 134, 134, 143, 143, 154, 164, 189, 190, 212, 212, 218, 221, 222, 222, 231, 236, 242, 245, 250, 250, 251, 259, 260, 274, 277, 280, 291, 293, 297, 314], "ζ = 1/2*": [88, 90, 114, 119, 121, 125, 135, 140, 153, 154, 167, 167, 186, 193, 199, 207, 209, 217, 218, 219, 225, 233, 237, 240, 241, 246, 259, 261, 269, 272, 273, 276, 281, 293, 300, 307], "ζ = 1": [88, 88, 89, 89, 129, 129, 132, 132, 133, 133, 156, 156, 194, 194, 201, 201, 211, 211, 220, 220, 223, 223, 247, 247, 251, 251, 255, 255, 273, 273, 292, 292, 294, 294, 296, 296]}, "(ζ, ζ, 0)": {"ζ = 0": [0, 0, 0, 122, 122, 124, 134, 134, 143, 143, 154, 164, 189, 190, 212, 212, 218, 221, 222, 222, 231, 236, 242, 245, 250, 250, 251, 259, 260, 274, 277, 280, 291, 293, 297, 314], "ζ = 1/4*": [67, 67, 115, 123, 133, 135, 135, 140, 142, 151, 157, 159, 193, 198, 206, 207, 214, 215, 217, 219, 231, 234, 239, 245, 246, 249, 255, 258, 262, 267, 278, 279, 284, 286, 295, 309], "ζ = 1/2": [113, 113, 124, 124, 127, 127, 132, 132, 165, 165, 179, 179, 192, 192, 206, 206, 210, 210, 215, 215, 232, 232, 236, 236, 248, 248, 258, 258, 264, 264, 270, 270, 279, 279, 299, 299]}, "(0, 0, ζ)": {"ζ = 0": [0, 0, 0, 122, 122, 124, 134, 134, 143, 143, 154, 164, 189, 189, 212, 212, 218, 221, 222, 222, 233, 236, 245, 248, 250, 250, 250, 259, 260, 260, 280, 291, 291, 297, 297, 304], "ζ = 1/2*": [48, 48, 84, 115, 115, 133, 133, 133, 137, 137, 143, 160, 195, 195, 212, 213, 216, 216, 221, 222, 222, 225, 241, 243, 250, 250, 258, 258, 265, 269, 287, 291, 291, 296, 296, 302], "ζ = 1": [88, 88, 89, 89, 129, 129, 132, 132, 133, 133, 156, 156, 194, 194, 201, 201, 211, 211, 220, 220, 223, 223, 247, 247, 251, 251, 255, 255, 273, 273, 292, 292, 294, 294, 296, 296]}}, "density_of_states": {"bin_width_cm-1": 20, "percent_of_modes": [0, 0, 1, 1, 3, 5, 12, 7, 4, 5, 15, 12, 11, 12, 9, 3]}, "mean_frequency_cm-1": 206, "mean_frequency_by_element_cm-1": {"Ti": 234, "Ni": 216, "Ga": 176, "Sb": 161}, "debye_temperature_of_the_mean_frequency_K": 396, "widest_gap_cm-1": 0, "zero_point_energy_meV_per_atom": 38.4, "vibrational_free_energy_meV_per_atom": {"50 K": 38, "100 K": 36, "200 K": 22, "298 K": -1, "600 K": -116, "1000 K": -328}, "vibrational_entropy_J_per_K_mol_atoms": {"50 K": 1.4, "100 K": 7.0, "200 K": 18.9, "298 K": 27.6, "600 K": 44.2, "1000 K": 56.8}, "isochoric_heat_capacity_J_per_K_mol_atoms": {"50 K": 3.9, "100 K": 12.8, "200 K": 20.6, "298 K": 22.8, "600 K": 24.4, "1000 K": 24.7}, "isochoric_specific_heat_at_298_K_J_per_g_K": 0.339, "mean_on_site_force_constant_N_per_m": {"Ti": 163, "Ni": 172, "Ga": 138, "Sb": 215}, "rms_displacement_along_one_axis_at_298_K_Å": {"Ti": 0.066, "Ni": 0.065, "Ga": 0.07, "Sb": 0.062}, "rms_displacement_along_one_axis_at_0_K_Å": {"Ti": 0.041, "Ni": 0.039, "Ga": 0.039, "Sb": 0.032}, "rms_displacement_by_axis_at_298_K_Å": {"Ti": {"c": 0.066, "perpendicular to c": 0.067}, "Ni": {"c": 0.066, "perpendicular to c": 0.065}, "Ga": {"c": 0.068, "perpendicular to c": 0.071}, "Sb": {"c": 0.063, "perpendicular to c": 0.061}}}, "ground_state": {"method": "r²SCAN", "program": "dft", "energy_above_hull_meV_per_atom": 0, "magnetic_order": "none"}, "notes_on_the_results": {"notes": ["The zone's boundary is listed only where a wave doubles the cell. The softest mode there has 36% of its kinetic energy on Sb, 25% on Ni, 20% on Ti and 19% on Ga, and moves the atoms mostly perpendicular to c.", "The spectrum has no gap wider than 6 cm⁻¹."]}, "run_times": {"this_property": ["r²SCAN single point (12 atoms, 256 k-points): 29 s on 4 vCPUs (AMD EPYC).", "r²SCAN single point, 45 runs: from 22 s (12 atoms, 256 k-points) to 79 s (24 atoms, 128 k-points) on 16 vCPUs (AMD EPYC), summing to 40 min.", "r²SCAN DFPT permittivity and Born charges with their ground state (12 atoms, 200 k-points, further k-points of its own for the field's response): 21 s on 16 vCPUs (AMD EPYC).", "phonopy, phonon spectrum and thermal properties from given force constants (12 atoms): 7 s on 4 vCPUs (Intel Xeon).", "phonopy, phonon density of states from given force constants (12 atoms): 4 s on 4 vCPUs (Intel Xeon).", "phonopy, phonon dispersion from given force constants (12 atoms): 1 s on 4 vCPUs (Intel Xeon).", "Together these used 11 vCPU-hours."]}}